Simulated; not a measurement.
{"formula": "BeGeN2", "space_group": "I-42d", "property": "point defect", "of": {"defect": "Dy on Ge's site"}, "method": {"name": "HSE06 supercell at one k-point, with the atoms held where r²SCAN left them after a search in PBEsol, and corrected for its size, with the 4f electrons of Dy held in the core, as many as Dy³⁺ has", "program": "VASP 6.6.1, with our DFT code for the band gap and the permittivities, and pydefect 0.10.1 for the correction", "known_error": "This sort of defect wasn't checked systematically, but donors' levels deeper than 0.1 eV were 0.3 eV from measured ones on average, and anion vacancies' 0.5 eV; any level at which the 4f shell of Dy gains or loses an electron is missing, and so is any charge that needs one; it binds localised holes less deeply than our study in r²SCAN, by up to 2 eV in the widest gaps."}, "notes": ["Charges from +3 to −1 were calculated, in a supercell of 96 atoms whose images lie 9.8 Å apart. There, at one mean-value k-point, away from Γ, VASP relaxed 17 defect structures with PBEsol, and then, with r²SCAN, the best at each charge that the defect held. A relaxation stops, often at its first step in the second functional, once it is predicted to gain under 4 meV more in the first or 8 meV in the second, and that gain is counted. One that runs out of steps may have up to 50 meV left. The size correction (after Kumagai and Oba) uses a static permittivity of 8.9 to 9.5 by axis.", "The 4f electrons of Dy are held in the core, so any band edge, level or trapping that they would bring is left out.", "Each charge's spin was chosen at a k-point that splits degenerate levels, and in PBEsol unless another came close there, so a higher one may be the true one. Only the nearest neighbours are listed, so longer bonds may be left out.", "The remaining notes are on the crystal's structure and ground state.", "The gap in r²SCAN is typically 20 to 30% too narrow, by our tests."], "caution": "Some of these results are doubtful; see the notes after them.", "structure": {"cell": {"a": 4.177, "c": 8.429}, "sites": [["Be", "4a", 0, 0, 0], ["Ge", "4b", 0, 0, 0.5], ["N", "8d", 0.2321, 0.25, 0.125]], "relaxed_in": "r²SCAN", "starting_structure": "a calculated one from the Alexandria database"}, "values": {"host_band_gap_eV": 4.46, "stable_charges": [0, -1], "further_charges_may_be_stable": true, "transition_levels": [{"charges": "0/-1", "above_valence_band_eV": 0.89, "below_conduction_band_eV": 3.57}]}, "ground_state": {"method": "r²SCAN", "program": "our DFT code", "energy_above_hull_meV_per_atom": 0, "magnetic_order": "none"}, "notes_on_the_results": {"notes": ["VASP then ran HSE06 on four of the defect's structures and on the perfect cell, with the atoms held. Those are the states that were stable in r²SCAN or might become so, and the hybrid hasn't tested any other charge. The valence-band top is the perfect cell's highest level, moved by r²SCAN's step from its k-point to the true top, and the gap of 4.5 eV is HSE06's by our DFT code.", "A charge of +1 isn't counted, since its last carriers may belong to the host, and stay near the defect only in so small a cell. But it may be a real state of the defect.", "As the Fermi level rises through the gap, the defect's charge seems to go from +1 to 0, then −1. (+1/0) isn't settled, and came out 0.07 eV above the valence-band top and 4.39 eV below the conduction-band bottom. (0/−1) lies 0.89 eV above the valence-band top and 3.57 eV below the conduction-band bottom.", "Counting from the valence-band top, the study from r²SCAN's energies, in the same gap, has (0/−1) at 1.13 eV. That study's energy at a charge of 0 isn't plain r²SCAN's, whose self-interaction tends to spread a carrier. The trapped hole's energy is taken from its orbital, as calculated in the same structure without that carrier.", "At a charge of −1, it has 4 N at 2.15 Å, where Ge had 4 N at 1.86 Å. At a charge of 0, with one unpaired electron and 51% of the atoms' spin on one N, it has 4 N at 2.13 to 2.16 Å, where Ge had 4 N at 1.86 Å. At a charge of +1, with two unpaired electrons and 62% of the atoms' spin on two N and one Dy, it has 4 N at 2.14 to 2.18 Å, where Ge had 4 N at 1.86 Å.", "At a charge of +1, HSE06 leaves a force of 0.9 eV/Å, net of any in the perfect cell, on an atom, so that state might gain up to some tenths of an eV by relaxing. With self-interaction taken out, the study in r²SCAN traps a hole 1.13 eV from the valence-band top, at a charge of 0. Methods can differ by half an eV or more on such a carrier, even on one structure.", "HSE06 often makes so wide a gap too narrow, by a few tenths of an eV or, in the widest, by over 2 eV, so levels may lie further from one edge or both than is given, and one just inside the true gap may be missed.", "Another form of this crystal is 3 meV per atom lower, so this one may be unstable to a distortion that this supercell can't hold."]}, "run_times": {"this_property": ["Our DFT code, r²SCAN single point (8 atoms, 128 k-points): 6 s on 4 vCPUs (AMD EPYC).", "Our DFT code, HSE06 single point with band energies (8 atoms, 75 k-points, bands at 1 k-point): 10 s on 16 vCPUs (AMD EPYC).", "Our DFT code, r²SCAN single point with band energies (8 atoms, 245 k-points, bands at 4 k-points): 4 s on 4 vCPUs (AMD EPYC).", "Our DFT code, r²SCAN DFPT Γ-point phonons, permittivity and Born charges with their ground state (8 atoms, 128 k-points, further k-points of its own for the field's response): 21 s on 4 vCPUs (AMD EPYC).", "pydefect, finite-size charge corrections, 26 runs: 2 to 6 s each on 4 vCPUs (AMD EPYC), summing to 70 s.", "Its runs, timed or not, include those on the perfect crystal, and the semilocal search for the defect's structures."]}}